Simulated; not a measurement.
{"formula": "Rb2Ti2Se5", "space_group": "C2/c", "property": "electric field gradients and quadrupole couplings", "method": {"name": "r²SCAN+rVV10", "program": "dft", "known_error": "In our tests on 74 crystals, 83 quadrupole couplings of various elements lay typically 10% from the measured ones, and within 25% four times in five, though small ones can be far off."}, "notes": ["The gradients are for atoms at rest. Vzz is the tensor's principal value of largest size. A coupling is the size of eQVzz/h, for the isotope's tabulated quadrupole moment Q (Stone, IAEA, INDC(NDS)-0833, 2021). A site's number counts its element's sites in the structure's order.", "The remaining notes are on the crystal's structure and ground state.", "The gap in r²SCAN+rVV10 is typically 20 to 30% too narrow, by our tests."], "values": {"sites": {"Rb": {"Vzz_1e21_V_per_m2": 2.84, "asymmetry": 0.38, "isotope": "87Rb", "quadrupole_coupling_size_MHz": 9.15, "highest_NQR_line_MHz": 4.69}, "Ti": {"Vzz_1e21_V_per_m2": 2.25, "asymmetry": 0.48, "Vzz_axis": "at 43° to its shortest bond (to Se)", "isotope": "49Ti", "quadrupole_coupling_size_MHz": 13.4, "highest_NQR_line_MHz": 2.81}, "Se1": {"Vzz_1e21_V_per_m2": 6.45, "asymmetry": 0.08}, "Se2": {"Vzz_1e21_V_per_m2": 4.2, "asymmetry": 0.72}, "Se3": {"Vzz_1e21_V_per_m2": 3.65, "asymmetry": 0.58}}}, "structure": {"cell": {"a": 10.992, "b": 7.877, "c": 12.483, "beta": 109.01}, "sites": [["Rb", "8f", 0.2207, 0.1629, 0.3153], ["Ti", "8f", 0.0982, 0.3485, 0.9412], ["Se", "4e", 0, 0.7859, 0.25], ["Se", "8f", 0.0079, 0.3685, 0.1024], ["Se", "8f", 0.188, 0.0592, 0.0356]], "relaxed_in": "r²SCAN+rVV10", "starting_structure": "a calculated one from the Open Quantum Materials Database"}, "ground_state": {"method": "r²SCAN+rVV10", "program": "dft", "energy_above_hull_meV_per_atom": 31, "magnetic_order": "none"}, "run_times": {"this_property": ["r²SCAN+rVV10 single point with electric field gradients (18 atoms, 72 k-points): 16 s on 16 vCPUs (Intel Xeon)."]}}